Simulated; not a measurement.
{"formula": "RbKSiTe2S", "space_group": "C2/m", "property": "refractive index and optical absorption", "method": {"name": "r²SCAN+rVV10 by independent particles, moved to HSE06's gap, without excitons, local fields, phonons or spin–orbit coupling", "program": "dft", "known_error": "In our tests on 54 crystals with direct gaps over 1.2 eV, it missed the refractive index measured below the gap by 3% on average, while Abbe numbers were about a quarter too high, and absorption near the edge was often only half the measured."}, "notes": ["If p, d or f levels of Te form a band edge, spin–orbit coupling mixes them, which can brighten a weak or forbidden transition, though not one that parity forbids.", "The onsets share the error of HSE06's gap. In our tests on 150 semiconductors to which it gave 1 to 4 eV, HSE06 missed the measured gap by 0.3 eV on average, and was up to about 1 eV too narrow in ionic ones.", "Coordinates of k are in the reciprocal axes of the conventional cell.", "The remaining notes are on the crystal's structure and ground state.", "The gap in r²SCAN+rVV10 is typically 20 to 30% too narrow, by our tests."], "caution": "Some of these results are doubtful; see the notes after them.", "structure": {"cell": {"a": 14.475, "b": 7.124, "c": 10.524, "beta": 128.48}, "sites": [["Rb", "4i", 0.222, 0, 0.8336], ["K", "4i", 0.414, 0, 0.6447], ["Si", "4i", 0.1086, 0, 0.1713], ["Te", "4i", 0.1017, 0, 0.3984], ["Te", "4i", 0.3059, 0, 0.2435], ["S", "4g", 0, 0.2292, 0]], "relaxed_in": "r²SCAN+rVV10", "starting_structure": "a calculated one from the Open Quantum Materials Database"}, "values": {"refractive_index_at_long_wavelengths": 2.1, "electronic_permittivity": 4.43, "refractive_index_at_589_nm": 2.22, "refractive_index_at_589_nm_by_polarisation": {"along b": 2.04, "at 59° from c": 2.23, "at 21° from a": 2.39}, "birefringence_at_long_wavelengths": 0.26, "birefringence_at_589_nm": 0.347, "abbe_number": null, "onset_of_direct_absorption_at_1_per_μm_eV": 3.05, "onset_above_band_gap_eV": 0.51, "onset_of_direct_absorption_at_10_per_μm_eV": 3.51, "direct_absorption_at_589_nm_per_μm": 0, "efficiency_of_an_ideal_solar_cell_0.5_μm_thick_by_direct_absorption_percent": 3.9}, "ground_state": {"method": "r²SCAN+rVV10", "program": "dft", "energy_above_hull_meV_per_atom": 17, "magnetic_order": "none"}, "notes_on_the_results": {"notes": ["Every transition is moved up by 0.53 eV, which makes the least direct gap 2.54 eV, as in HSE06. That is also its band gap.", "The transition across r²SCAN+rVV10's least direct gap, at the zone-boundary point k = (1, 0, −0.5), is weak: its Kane energy 2|p|²/m is 0.03 eV, as a mean over polarisations. The first transition at that point whose mean Kane energy is 1 eV or more lies 0.95 eV higher.", "Direct absorption that is under 1 per μm, but can still matter in a thick piece, begins at the least direct gap of 2.54 eV.", "The polarisations' onsets lie close together: their spread, from where one reaches 1 per μm to where all do, is 0.07 eV.", "Up to 10 eV, the mean ε₂, smoothed by 0.1 eV, has a peak of 7.8 at 7.2 eV.", "The mean index rises by 0.1062 from 656 to 486 nm, for an Abbe number of 11.5, which doesn't count, since the crystal absorbs at or near those wavelengths.", "Sunlight (AM1.5G) offers 5.8 mA/cm² above the band gap of 2.54 eV, of which a film 500 nm thick on a mirror, with no reflection at its front, absorbs 1.9. With only the radiative loss of a perfect absorber with that gap, a film's efficiency would be 3.9%.", "Spin–orbit coupling, which is left out, narrows the least direct gap by 0.10 eV, and may move the onsets by as much."]}, "run_times": {"this_property": ["HSE06 single point with band energies (12 atoms, 30 k-points, bands at 6 k-points): 13 s on 16 vCPUs (AMD EPYC).", "r²SCAN+rVV10 single point with independent-particle optics (12 atoms, 45 k-points, 133 bands, k·p interpolation between the k-points): 2.0 min on 4 vCPUs (Intel Xeon).", "r²SCAN+rVV10 single point with independent-particle optics (12 atoms, 45 k-points, 1 k-point for the optics, 25 empty bands): 52 s on 4 vCPUs (Intel Xeon).", "Together these used 15 vCPU-minutes."]}}